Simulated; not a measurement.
{"material": "amorphous Zr₇₃Ta₂₀Fe₇", "nominal_atomic_percent": {"Fe": 7.0, "Ta": 20.0, "Zr": 73.0}, "how_its_cells_were_made": "The learned potential PET-OMat-S 1.0 cooled 6 melts of about 100 atoms (starting temperature 2100 to 2500 K) at 16 to 59 K/ps, with its pressure corrected to DFT's, to 45% of their starting temperature, and then to 300 K in a few ps. VASP, in r²SCAN at one k-point, with collinear spin from a ferromagnetic start, then relaxed each glass's atoms and volume at 0 K. So fast a quench leaves more disorder than a real glass has, and the composition may really crystallise or unmix.", "cell": "Number 3 of 6. One cell's values scatter about the glass's.", "atoms_in_the_cell": {"Fe": 7, "Ta": 20, "Zr": 73}, "structure": {"method": "A learned potential's quench, relaxed in r²SCAN by VASP.", "cubic_cell_side_angstrom": 12.894, "positions_angstrom": {"Fe": [[11.65, 4.97, 7.26], [12.67, 7.49, 11.84], [0.43, 1.1, 2.4], [0.49, 11.27, 9.39], [9.47, 9.61, 3.11], [9.19, 4.0, 5.73], [4.27, 6.19, 6.77]], "Ta": [[5.41, 3.96, 1.5], [1.53, 10.14, 3.87], [12.72, 1.81, 12.25], [3.32, 1.36, 5.65], [8.79, 4.91, 11.26], [6.57, 0.47, 9.33], [7.06, 3.14, 12.58], [8.63, 8.93, 0.84], [4.55, 11.87, 10.57], [1.76, 12.65, 11.1], [2.92, 0.72, 8.77], [10.24, 6.88, 12.76], [11.09, 0.95, 1.36], [1.61, 2.68, 10.35], [2.73, 10.65, 8.79], [11.07, 2.69, 6.74], [1.37, 5.37, 3.81], [8.34, 11.67, 7.41], [2.26, 1.2, 0.62], [10.03, 7.09, 2.64]], "Zr": [[12.68, 0.8, 8.94], [10.1, 4.05, 1.07], [5.14, 1.01, 1.43], [3.64, 11.29, 0.52], [12.08, 11.88, 3.64], [10.42, 2.14, 3.89], [10.98, 10.66, 8.5], [2.09, 8.66, 1.45], [1.15, 9.83, 11.78], [0.59, 2.26, 4.7], [10.87, 12.8, 6.27], [10.67, 6.64, 9.87], [9.57, 11.61, 0.76], [12.33, 4.77, 11.94], [5.79, 7.97, 6.2], [2.75, 3.83, 12.66], [1.27, 2.99, 7.45], [4.49, 1.87, 11.17], [3.13, 2.87, 2.93], [8.54, 11.21, 10.33], [12.89, 6.5, 1.45], [1.17, 6.16, 6.49], [11.47, 7.58, 7.24], [6.1, 2.85, 4.23], [7.07, 3.24, 9.71], [5.31, 5.81, 3.65], [2.22, 6.68, 11.6], [3.32, 7.73, 8.32], [11.32, 3.42, 9.62], [0.54, 11.79, 0.92], [5.16, 12.26, 7.24], [5.27, 8.01, 0.98], [0.5, 8.5, 9.43], [0.63, 9.63, 6.62], [0.67, 5.47, 9.28], [9.45, 1.01, 8.9], [2.97, 7.65, 4.54], [9.09, 6.93, 5.51], [8.1, 1.6, 1.95], [5.76, 12.89, 4.41], [8.11, 1.64, 6.22], [5.2, 2.36, 7.51], [12.48, 7.95, 4.13], [7.14, 10.36, 5.34], [6.45, 10.34, 12.33], [10.4, 9.83, 5.53], [0.18, 3.46, 1.92], [11.7, 9.38, 1.46], [1.2, 12.5, 6.44], [10.66, 9.35, 11.36], [6.29, 6.43, 8.91], [3.54, 10.51, 5.89], [2.59, 12.67, 3.32], [7.12, 0.3, 12.14], [4.14, 8.94, 11.1], [3.52, 4.25, 5.58], [7.54, 6.01, 0.89], [5.96, 9.79, 8.89], [6.65, 4.89, 6.31], [11.43, 4.97, 4.55], [3.62, 4.57, 9.0], [3.12, 5.83, 1.56], [7.66, 7.81, 11.14], [9.7, 1.9, 11.77], [6.94, 11.24, 2.21], [5.3, 5.47, 11.63], [9.1, 4.87, 8.05], [8.33, 4.71, 3.51], [7.27, 8.09, 3.35], [9.15, 12.22, 3.87], [4.58, 9.92, 3.31], [8.55, 8.68, 8.07], [11.53, 12.21, 11.38]]}}, "density": {"method": "The volume that VASP's r²SCAN gave after the learned potential's quench.", "known_error": "Against 31 measured amorphous metals it was 3% high on average, and its root-mean-square error in a change was 9%.", "g_per_cm3": 8.26}}